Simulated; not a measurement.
{"formula": "Sr3Pd2Al4", "space_group": "C2/m", "property": "optical response and colour of a metal", "method": {"name": "r²SCAN", "program": "dft", "known_error": "In our tests on 21 metals, its reflectance near 633 nm missed the measured one by 4 percentage points in the median, but by 19 to 28 in copper, TiN and AuAl₂, and in an earlier test by 38 in VN."}, "notes": ["The spectrum is that of independent particles, without local fields or spin–orbit coupling. The free electrons' damping isn't calculated, but taken as 0.1 eV. The transitions between bands are smeared by 0.1 eV, and their lifetimes, which would smooth peaks and dips, are left out.", "A reflectance is a flat surface's at normal incidence, and the colour is that of its mirror reflection in daylight. They and ε are means over polarisations. The film is free-standing and has that mean ε, and the sunlight is AM1.5G. The sphere is far smaller than the wavelength, and a value for a range is a mean over photon energy.", "The lowest plasmon is taken as the first energy at which ε₁ rises through zero with an ε₂ under 2, or under 5 if that zero is sharp. The strongest peak of energy loss can lie far higher. Over 8 eV ε₁ often grazes zero, so the plasmon can be many eV wide, and another zero could have counted. Its energy hasn't been tested against measurement."], "values": {"unscreened_plasma_energy_of_free_electrons_eV": 3.36, "least_unscreened_plasma_energy_over_polarisations_eV": 2.21, "polarisation_of_plasmon_and_onset": "in the direction in which the crystal conducts best", "lowest_plasmon_eV": 11.05, "interband_onset_eV": null, "reflectance_percent": {"450 nm": 54, "550 nm": 61, "633 nm": 63, "650 nm": 63}, "permittivity_at_633_nm": {"ε1": -8.7, "ε2": 13}, "interband_ε2": {"0.5 eV": 45, "0.75 eV": 39, "1 eV": 40, "1.25 eV": 29, "1.5 eV": 22, "2 eV": 12, "3 eV": 5.6, "5 eV": 4.1}, "plasmonic_quality_−ε1/ε2_at_633_nm": 0.67, "colour_CIELAB": {"L*": 82, "a*": 0, "b*": 6, "C*": 6}, "sunlight_absorbed_by_an_opaque_piece_percent": 38, "daylight_through_a_10_nm_film_percent": 38, "width_of_hyperbolic_range_eV": 0.0, "absorption_of_a_small_sphere_in_water_um2_per_um3": {"400 to 700 nm": 30, "700 to 1350 nm": 5.1}, "mean_interband_ε2_from_800_to_2500_nm": 35}, "structure": {"cell": {"a": 11.838, "b": 4.367, "c": 9.384, "beta": 108.6}, "sites": [["Sr", "2a", 0, 0, 0], ["Sr", "4i", 0.4023, 0, 0.3091], ["Pd", "4i", 0.3243, 0, 0.6924], ["Al", "4i", 0.1643, 0, 0.4329], ["Al", "4i", 0.2709, 0, 0.9327]], "relaxed_in": "r²SCAN", "starting_structure": "a calculated one from the Alexandria database"}, "ground_state": {"method": "r²SCAN", "program": "dft", "energy_above_hull_meV_per_atom": 76, "magnetic_order": "none"}, "notes_on_the_results": {"notes": ["The free electrons' plasma energy is 3.36 eV (4.6 along b, 2.8 at 15° from c and 2.2 at 34° from a). The plasmon is given for light polarised in the direction in which the crystal conducts best. With the transitions between bands, the lowest plasmon lies at 11.05 eV, where that polarisation's ε₁ rises through zero and ε₂, with the free electrons' part, is 0.74.", "For light polarised in the direction in which the crystal conducts best, the ε₂ of the transitions between bands is already over 1 at 0.3 eV, the lowest energy that is looked at, so no onset is given. A clear window, in which it stays under 1 just above the plasmon, is looked for only where the plasmon lies under 5 eV.", "At 633 nm, by axis, ε is −13 + 13i along b, −12 + 14i along c and −1.4 + 12i perpendicular to the bc plane. Depending on the polarisation, the reflectance runs from 48 to 71%, a contrast of 23 points.", "The absorption of a small sphere of it in water has no strong, clear peak between 0.5 and 5 eV, but rises to 100 μm² per μm³ by 5 eV. The sphere's plasmon needs ε₁ near −3.5 and a small ε₂.", "From 0.43 eV to 1.53 eV, ε₁ is negative for one polarisation and positive for another, and that is the widest of several such stretches. But to count as hyperbolic it has to be larger in size than ε₂ in both, and no such range is 0.05 eV wide. Within that stretch it comes nearest at 1.20 eV, where ε is −20 + 34i along b and 9.8 + 23i at 38° from a."]}, "run_times": {"this_property": ["r²SCAN single point with independent-particle optics (9 atoms, 288 k-points, 144-point k-mesh for the optics, 130 bands, k·p interpolation between the k-points): 2.4 min on 4 vCPUs (Intel Xeon)."]}}